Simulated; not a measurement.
{"formula": "Y3NbPt12", "space_group": "P4/mmm", "property": "optical response and colour of a metal", "method": {"name": "r²SCAN", "program": "dft", "known_error": "In our tests on 21 metals, its reflectance near 633 nm missed the measured one by 4 percentage points in the median, but by 19 to 28 in copper, TiN and AuAl₂, and in an earlier test by 38 in VN."}, "notes": ["The spectrum is that of independent particles, without local fields or spin–orbit coupling. The free electrons' damping isn't calculated, but taken as 0.1 eV. The transitions between bands are smeared by 0.1 eV, and their lifetimes, which would smooth peaks and dips, are left out.", "A reflectance is a flat surface's at normal incidence, and the colour is that of its mirror reflection in daylight. They and ε are means over polarisations. The film is free-standing and has that mean ε, and the sunlight is AM1.5G. The sphere is far smaller than the wavelength, and a value for a range is a mean over photon energy.", "The lowest plasmon is taken as the first energy at which ε₁ rises through zero with an ε₂ under 2, or under 5 if that zero is sharp. The strongest peak of energy loss can lie far higher. Over 8 eV ε₁ often grazes zero, so the plasmon can be many eV wide, and another zero could have counted. Its energy hasn't been tested against measurement."], "values": {"unscreened_plasma_energy_of_free_electrons_eV": 3.46, "polarisation_of_plasmon_and_onset": "none, as they are those of the mean ε", "lowest_plasmon_eV": 12.9, "interband_onset_eV": null, "reflectance_percent": {"450 nm": 62, "550 nm": 59, "633 nm": 59, "650 nm": 58}, "permittivity_at_633_nm": {"ε1": 16, "ε2": 37}, "interband_ε2": {"0.5 eV": 17, "0.75 eV": 17, "1 eV": 22, "1.25 eV": 30, "1.5 eV": 26, "2 eV": 36, "3 eV": 23, "5 eV": 10}, "colour_CIELAB": {"L*": 81, "a*": 1, "b*": -2, "C*": 3}, "sunlight_absorbed_by_an_opaque_piece_percent": 43, "daylight_through_a_10_nm_film_percent": 12, "width_of_hyperbolic_range_eV": 0.0, "absorption_of_a_small_sphere_in_water_um2_per_um3": {"400 to 700 nm": 8.0, "700 to 1350 nm": 2.9}, "mean_interband_ε2_from_800_to_2500_nm": 22}, "structure": {"cell": {"a": 4.064, "c": 16.274}, "sites": [["Y", "1a", 0, 0, 0], ["Y", "2g", 0, 0, 0.2514], ["Nb", "1b", 0, 0, 0.5], ["Pt", "1c", 0.5, 0.5, 0], ["Pt", "1d", 0.5, 0.5, 0.5], ["Pt", "2h", 0.5, 0.5, 0.2563], ["Pt", "4i", 0, 0.5, 0.1273], ["Pt", "4i", 0, 0.5, 0.385]], "relaxed_in": "r²SCAN", "starting_structure": "a calculated one from the Alexandria database"}, "ground_state": {"method": "r²SCAN", "program": "dft", "energy_above_hull_meV_per_atom": 0, "magnetic_order": "none"}, "notes_on_the_results": {"notes": ["The mean ε₁ first rises through zero at 0.60 eV, but with an ε₂ of 21 that is too damped to count as a plasmon. The lowest zero that is sharp, or has little loss, is the plasmon at 12.90 eV.", "Up to 8 eV, the mean ε₂ of the transitions between bands has a local peak of 36 at 2.0 eV. It is already over 1 at 0.3 eV, the lowest energy that is looked at, so no onset is given. A clear window, in which it stays under 1 just above the plasmon, is looked for only where the plasmon lies under 5 eV.", "The absorption of a small sphere of it in water has no strong, clear peak between 0.5 and 5 eV, but rises to 53 μm² per μm³ by 5 eV. The sphere's plasmon needs ε₁ near −3.5 and a small ε₂."]}, "run_times": {"this_property": ["r²SCAN single point with independent-particle optics (16 atoms, 256 k-points, 128-point k-mesh for the optics, 292 bands, k·p interpolation between the k-points): 5.3 min on 4 vCPUs (AMD EPYC)."]}}